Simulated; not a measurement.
{"formula": "BaFe12O19", "space_group": "P6_3/mmc", "property": "a calculation that gave no result", "of": "relaxed structure and ground state", "method": {"name": "BEEF-vdW", "program": "VASP 6.6.1", "in_general": "The crystal is relaxed with density functional theory in VASP, a plane-wave PAW code, using BEEF-vdW, a nonlocal van der Waals functional that was trained on molecules, solids and surfaces, with spin. DFT starts from a learned potential's guess (PET-MAD or PET-OMat) where that lies near the starting structure, and from the starting structure too where the guess goes far. A few collinear magnetic orders are tried wherever a moment survives, and the relaxation keeps the starting symmetry unless such an order lowers it. All this is at 0 K, for perfectly ordered crystals, without zero-point energy, spin–orbit coupling or a Hubbard U. VASP gives the energies, forces and stresses, and our own optimiser moves the atoms and the cell, with the stress corrected for the finite cutoff."}, "notes": ["Its times may leave out other runs that it had begun."], "structure": {"relaxed_in": null, "starting_structure": "a measured one from the Crystallography Open Database", "before_relaxation": {"space_group": "P6_3/mmc", "cell": {"a": 5.865, "c": 23.099}, "sites": [["Ba", "2c", "1/3", "2/3", 0.25], ["Fe", "2a", 0, 0, 0], ["Fe", "2b", 0, 0, 0.25], ["Fe", "4f", "1/3", "2/3", 0.528], ["Fe", "4f", "1/3", "2/3", 0.6897], ["Fe", "12k", 0.1666, 0.3332, 0.1083], ["O", "4e", 0, 0, 0.1519], ["O", "4f", "1/3", "2/3", 0.0555], ["O", "6h", 0.812, 0.624, 0.25], ["O", "12k", 0.159, 0.318, 0.5523], ["O", "12k", 0.5, 0, 0.1493]]}}, "notes_on_the_results": {"notes": ["It was stopped before it finished."]}, "run_times": {"this_calculation": ["The learned potential PET-OMat, first guess at the structure, which DFT may not use (64 atoms): 13 s on 4 vCPUs (Intel Xeon).", "VASP, BEEF-vdW single point (64 atoms, 9 k-points, spin-polarised, light settings): 22 min on 32 vCPUs (AMD EPYC).", "The learned potential PET-OMat, finite-difference Hessian to precondition DFT's relaxation (64 atoms): 21 s on 4 vCPUs (AMD EPYC).", "VASP, BEEF-vdW relaxation, unfinished (64 atoms, 50 k-points, spin-polarised): 10 h on 32 vCPUs (AMD EPYC).", "Together these used 332 vCPU-hours."]}}